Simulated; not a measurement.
{"formula": "RbTcH2Cl8", "space_group": "P-1", "property": "band gap", "method": {"name": "HSE06, without phonons or spin–orbit coupling", "program": "dft", "known_error": "In our one test on a magnet of a 4d or 5d metal HSE06's gap was about 2 eV wider than the measured one, and in 44 magnetic insulators of 3d metals it missed by 0.7 eV on average."}, "notes": ["The least direct gap is taken within one spin.", "HSE06's band edges were sought on its k-mesh, at points where the ground state's bands lie at or near their edges, and where its own levels pointed to a narrower gap. So a place that symmetry doesn't fix is usually taken from those bands, and is only rough.", "Coordinates of k are in the reciprocal axes of the conventional cell.", "The remaining notes are on the crystal's structure and ground state.", "Without a U, r²SCAN+rVV10 can turn an insulating oxide or halide with moments into a metal.", "r²SCAN+rVV10 can give a metal moments that are too large, or that the real one lacks, and can choose the wrong order."], "caution": "The crystal's structure or ground state is in some doubt; see the notes after the results.", "structure": {"cell": {"a": 5.989, "b": 5.964, "c": 8.885, "alpha": 76.62, "beta": 77.41, "gamma": 78.23}, "sites": [["Rb", "1a", 0, 0, 0], ["Tc", "1b", 0, 0, 0.5], ["H", "2i", 0.4717, 0.705, 0.2733], ["Cl", "2i", 0.0814, 0.2588, 0.6294], ["Cl", "2i", 0.1625, 0.2173, 0.2613], ["Cl", "2i", 0.3584, 0.7731, 0.5218], ["Cl", "2i", 0.5309, 0.6894, 0.1253]], "relaxed_in": "r²SCAN+rVV10", "starting_structure": "a calculated one from the Alexandria database"}, "values": {"band_gap_eV": 0.74, "gap_type": "indirect, but nearly direct", "valence_top_at": "near k = (0, 0.08, 0.5)", "conduction_bottom_at": "Γ", "least_direct_gap_eV": 0.77, "least_direct_gap_at": "zone-boundary point k = (0, 0, 0.5)"}, "ground_state": {"method": "r²SCAN+rVV10", "program": "dft", "energy_above_hull_meV_per_atom": 52, "band_gap_eV": 0.0, "magnetic_order": "ferromagnetic", "kind_of_order_is_decided_in_this_method": false}, "notes_on_the_results": {"notes": ["Both edges belong to the majority spin.", "The structure was relaxed as a metal's, since r²SCAN+rVV10 leaves it no gap.", "The remaining notes are on the crystal's structure and ground state.", "The magnetic order is undecided, since the lowest states are too close to rank with confidence."]}, "run_times": {"this_property": ["HSE06 single point with band energies, 5 runs (12 atoms, 64 k-points, spin-polarised): from 65 s to 2.0 min (both of those: bands at 8 k-points) on 32 vCPUs (Intel Xeon), summing to 7.9 min.", "PBEsol+U single point, 6 runs (12 atoms, 12 k-points, spin-polarised): 5 to 7 s each on 4 vCPUs (Intel Xeon), summing to 38 s.", "PBEsol+U search for the lowest filling of the orbitals (12 atoms, 12 k-points, spin-polarised, light settings): 14 s on 4 vCPUs (Intel Xeon).", "Together these used 4.3 vCPU-hours."]}}